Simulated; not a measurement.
{"defect": "Al in place of Zr", "place": "3.1 Å from the electrode's outer plane at interface 1, in the orthorhombic Hf₀.₅Zr₀.₅O₂", "stack": "orthorhombic Hf₀.₅Zr₀.₅O₂ between W(001) electrodes with 6.0 more O per nm²", "series": ["Al in place of the oxide's cation, in a stack of orthorhombic Hf₀.₅Zr₀.₅O₂ between W(001) electrodes with 6.0 more O per nm², by its depth", "Impurities in place of the oxide's cation at interface 1, in a stack of orthorhombic Hf₀.₅Zr₀.₅O₂ between W(001) electrodes with 6.0 more O per nm², by the element", "Al in place of the oxide's cation at the interface, for orthorhombic Hf₀.₅Zr₀.₅O₂ between electrodes, by the electrode"], "model": "The clean cell has 274 atoms and an area of 133 Å², with sides of 11.4 and 11.7 Å. It repeats the electrode and the oxide with no vacuum, so it's a shorted capacitor with two interfaces, whose outer planes of metal are 18.6 Å apart. The electrode is 6 atomic planes of bcc W(001). It's strained by +3.0% and −1.2% in the plane, to fit the oxide, which has r²SCAN's lattice. The oxide has 8 O atoms beyond its formula for each interface. Its interior is polarised across the layers, from interface 2 towards interface 1, and its planes of Hf and Zr alternate. From interface 1 to 2, its planes of 10 cations have 18, 20, 20, 20, 20, 20 and 18 O atoms before, between and after them. The learned potential PET-MAD annealed its faces from 2200 K, with springs that kept the electrode whole and the layers from mixing. r²SCAN took the lowest of 3 such stacks, tried 14 local disturbances on it (none of the last round lowered it by over 0.06 eV), and relaxed its atoms and period. It is one model, and a real interface has many structures. ", "method": "Plane-wave PAW DFT, with waves that fade out about a cutoff of 510 eV and end at 561, a shifted 2×2×1 k-mesh and 0.2 eV of Gaussian smearing, extrapolated to none. The meta-GGA r²SCAN relaxed all the atoms. The screened hybrid HSE06, the meta-GGA LAK and the GGA PBEsol are single points on its structures. Each functional's last run had a search for lower electronic states, and a free spin unless a note says otherwise. A hybrid gives the oxide the widest gap of these, and is the least suited to the metal. The learned potential PET-MAD relaxed 12 starts at this site. r²SCAN relaxed 3 of the resulting forms. Before r²SCAN's lowest form was chosen, another learned potential relaxed 64 distortions of the best so far, and r²SCAN relaxed 3 of the new forms that it gave. The lattice is the clean stack's. Every formation energy includes r²SCAN's step to a 4×4×1 mesh, which is −0.03 eV. The oxide's band edges are its bulk's in the same functional, lined up by the potential at its inner atoms. The cell is neutral, so any charge on the defect comes from the electrodes, whose Fermi level sets it. Every value is for this cell's 7.5 × 10¹³ defects per cm², with no correction to a lone defect. Inside the oxide that density favours smaller charges, lowers a positive defect's levels and raises a negative one's. No value has vibrations or temperature.", "known_errors": "Against 10 measured barriers for electrons, in stacks with stoichiometric interfaces, HSE06 was 1.34 eV off on average (42% of their size), mostly too low. That failed our check, as it did no better between like cases than predicting no change. Against 8 measured barriers for electrons, in stacks with oxidised interfaces, HSE06 was 0.80 eV off on average (25% of their size), mostly too low. That failed our check, as it did no better between like cases than predicting no change. A defect's shift of the barrier had the measured sign in 9 of 9 cases in HSE06, as a median over sites, though 7 of those medians were under 0.1 eV. No formation energy or size of a shift was checked. Where this model's barriers differ from a real gate's, a defect inside the oxide can take another charge there, and its energy differs by about its charge times that. In r²SCAN, doubling the cell's area (at one k-point) lowered the formation energies of charged defects inside the oxide by 0.07 to 0.21 eV in HfO₂ (four cases, averaging 3.5% of their mean size) and by 0.4 to 0.5 eV in SiO₂ (three, 23%). It moved two in amorphous Al₂O₃ by −0.1 and +0.7 eV, the second of which had rebuilt the small cell's glass, and two at an interface by up to 0.06 eV. A harder search, from other random starts, agreed within 0.02 eV in 22 of 23 sampled cases, and lowered one O vacancy in a glass by 1.4 eV (23%). Both used only PET-MAD. Further starts from another learned potential lowered 5 of 50 cases by over 0.1 eV, by a median of 0.4 eV (19%) and up to 4.8, and the method says whether this case had those. No search annealed, so a lower form can still be missed, above all in a glass.", "notes": ["In LAK the spins of far atoms differ from the clean stack's, which adds noise to that energy."], "conventions": "A formation energy exchanges atoms with fcc Al and hcp Zr. A solid element has its r²SCAN structure and no spin, and a hybrid's energy for a metal is a doubtful zero. Edges and peaks count from the Fermi level, and the near atoms' places from the defect, with z rising through the oxide from interface 1 to 2. The barrier runs from the Fermi level to the oxide's conduction edge. The bands' shift fades towards a far electrode because the two are shorted. The barrier's shift follows that of the bands back to the nearer interface, and a positive one raises the electrode's effective work function. A peak is one in the density of Kohn–Sham states on the oxide's atoms near the defect, between −5 and +2.8 eV, and isn't a charge transition level. An orbital of both spins that lay wholly on those atoms would count as two states.", "the_site_in_the_clean_stack_in_r²SCAN": [{"atom": "Zr93", "bonds_angstrom": ["O 2.05", "O 2.15", "O 2.16", "O 2.18", "O 2.27", "O 2.30", "O 2.33"], "bader_charge": 2.53}], "formation_energy_eV": {"HSE06": 1.76, "LAK": 1.49, "r²SCAN": 1.68, "PBEsol": 1.77}, "electron_barrier_of_the_clean_interface_eV": {"HSE06": 1.6, "LAK": 1.27, "r²SCAN": 1.24, "PBEsol": 1.06}, "shift_of_that_barrier_eV": {"HSE06": -0.05, "LAK": -0.06, "r²SCAN": -0.05, "PBEsol": -0.06}, "agreement_of_the_functionals": {"formation_energy": "the same sign in all, with a spread of 0.28 eV, or 17% of its mean size", "shift_of_the_barrier": "the same sign in all, with a spread of 0.01 eV"}, "relaxed_structure": {"r²SCAN": {"bonds_angstrom": {"Al275": {"O88": 1.81, "O81": 1.82, "O101": 1.83, "O113": 1.85}}, "new_bonds_between_host_atoms_angstrom": {"W72–O262": 2.27}, "broken_bonds_angstrom": {"W78–O88": 3.2}, "largest_move_of_a_host_atom_angstrom": {"within 5 Å": 0.82, "beyond": 0.29}, "near_atoms_angstrom": {"Al275": [0.0, 0.0, 0.0], "O88": [1.28, 0.57, -1.13], "O81": [-1.35, -0.64, -1.04], "O101": [0.36, -1.49, 0.99], "O113": [-0.66, 1.35, 1.07], "O107": [1.88, 0.62, 1.21], "O84": [-0.51, 2.17, -1.68], "O112": [-2.33, -0.85, 1.49], "O266": [0.22, -2.52, -1.62], "W66": [-0.63, -1.38, -2.91], "W70": [0.8, 1.24, -2.97], "Hf127": [2.05, -1.14, 2.36], "Hf125": [1.19, 2.18, 2.35], "Zr98": [3.16, 1.42, -0.34], "Zr94": [-0.99, 3.35, -0.06], "Zr92": [-3.39, -1.02, -0.37], "Hf122": [-2.6, 1.11, 2.2]}}}, "other_minima_without_the_electronic_search": {"r²SCAN": [{"eV_higher": 0.18, "bonded_to": "four O"}, {"eV_higher": 0.3, "bonded_to": "four O"}, {"eV_higher": 0.34, "bonded_to": "five O"}, {"eV_higher": 0.53, "bonded_to": "four O"}]}, "electrons": {"HSE06": {"oxide_edges_nearest_the_defect_in_the_clean_stack_eV": {"valence": -3.93, "conduction": 1.63}, "those_edges_as_the_layer_of_defects_shifts_them_eV": {"valence": -3.96, "conduction": 1.6}, "peaks_that_it_adds_in_that_gap": "none found", "bader_electrons_gained_by_the_electrode": -0.37, "bader_charges": {"Al275": 2.57, "O88": -1.44, "O81": -1.45, "O101": -1.51, "O113": -1.54}, "their_changes_from_the_clean_stack": {"O88": -0.14, "O81": -0.14, "O101": -0.11, "O113": -0.12}, "spin_on_the_near_atoms_muB": 0.0, "shift_of_the_oxide's_bands_eV_by_distance_from_that_interface": {"4 Å": -0.04, "7 Å": -0.03, "10 Å": -0.03, "12 Å": -0.02, "15 Å": -0.02}}, "LAK": {"oxide_edges_nearest_the_defect_in_the_clean_stack_eV": {"valence": -3.27, "conduction": 1.31}, "those_edges_as_the_layer_of_defects_shifts_them_eV": {"valence": -3.31, "conduction": 1.27}, "peaks_that_it_adds_in_that_gap": "none found", "bader_electrons_gained_by_the_electrode": -0.38, "bader_charges": {"Al275": 2.59, "O88": -1.44, "O81": -1.46, "O101": -1.51, "O113": -1.54}, "their_changes_from_the_clean_stack": {"O88": -0.14, "O81": -0.14, "O101": -0.11, "O113": -0.12}, "spin_on_the_near_atoms_muB": 0.02, "shift_of_the_oxide's_bands_eV_by_distance_from_that_interface": {"4 Å": -0.05, "7 Å": -0.03, "10 Å": -0.03, "12 Å": -0.02, "15 Å": -0.02}}, "r²SCAN": {"oxide_edges_nearest_the_defect_in_the_clean_stack_eV": {"valence": -3.17, "conduction": 1.28}, "those_edges_as_the_layer_of_defects_shifts_them_eV": {"valence": -3.21, "conduction": 1.25}, "peaks_that_it_adds_in_that_gap": "none found", "bader_electrons_gained_by_the_electrode": -0.36, "bader_charges": {"Al275": 2.58, "O88": -1.42, "O81": -1.43, "O101": -1.5, "O113": -1.53}, "their_changes_from_the_clean_stack": {"O88": -0.15, "O81": -0.15, "O101": -0.12, "O113": -0.13}, "spin_on_the_near_atoms_muB": 0.0, "shift_of_the_oxide's_bands_eV_by_distance_from_that_interface": {"4 Å": -0.05, "7 Å": -0.03, "10 Å": -0.03, "12 Å": -0.02, "15 Å": -0.02}}, "PBEsol": {"oxide_edges_nearest_the_defect_in_the_clean_stack_eV": {"valence": -2.79, "conduction": 1.09}, "those_edges_as_the_layer_of_defects_shifts_them_eV": {"valence": -2.82, "conduction": 1.05}, "peaks_that_it_adds_in_that_gap": "none found", "bader_electrons_gained_by_the_electrode": -0.34, "bader_charges": {"Al275": 2.52, "O88": -1.37, "O81": -1.38, "O101": -1.44, "O113": -1.48}, "their_changes_from_the_clean_stack": {"O88": -0.15, "O81": -0.15, "O101": -0.12, "O113": -0.13}, "spin_on_the_near_atoms_muB": 0.0, "shift_of_the_oxide's_bands_eV_by_distance_from_that_interface": {"4 Å": -0.05, "7 Å": -0.04, "10 Å": -0.03, "12 Å": -0.03, "15 Å": -0.02}}}, "run_times": ["search of the defect's forms with the learned potential PET-MAD (274 atoms): 135 s on 16 vCPUs (Intel Xeon).", "relaxation with r²SCAN, 8 runs (274 atoms): 97 to 1,757 s each on 32 vCPUs (AMD EPYC, Intel Xeon).", "single point with r²SCAN, 4 runs (274 atoms): 347 to 1,693 s each on 32 vCPUs (AMD EPYC, Intel Xeon).", "relaxations with a learned potential, and not DFT (274 atoms): 15 s on one shared H100.", "single point with HSE06 (274 atoms): 322 s on one H200.", "single point with HSE06 (274 atoms): 326 s on one H100.", "single point with LAK, 2 runs (274 atoms): 2,356 to 4,591 s each on 32 vCPUs (AMD EPYC).", "single point with PBEsol, 2 runs (274 atoms): 509 to 618 s each on 32 vCPUs (AMD EPYC)."]}